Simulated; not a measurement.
{"material": "amorphous Nb₀.₈La₀.₂O₂.₃ on GaN", "family": "amorphous insulators on GaN and silicon carbide", "design": {"channel": "GaN", "host": "Nb", "guest": "La", "share": 0.2, "nitrogen": 0}, "what": "one periodic stack of amorphous Nb₀.₈La₀.₂O₂.₃ and GaN(0001), with two interfaces", "formula": "Ga120La6Nb24H18N120O78", "method": "Quenched from the melt with the learned potential PET-MAD, and partly relaxed in r²SCAN with the channel's inner planes held. The barriers use this stack's line-up, HSE06 edges for the channel, and dielectric-dependent PBE0 edges for the vibrating glass. The channel is two mirrored halves, whose backs are capped with hydrogen and face each other across a gap.", "check_against_measurements": {"summary": "Barriers for holes were compared with 18 photoemission values from three groups, mostly of simple oxides on GaN. A change of insulator within one group's values was 0.63 eV off, against 1.03 eV for predicting no change, but among the metal oxides alone it was hardly better than predicting no change. Barriers for electrons failed the same check (1.6 eV off, no better than no change), and oxynitrides, the interface's own dipole and the other properties are unchecked.", "properties": {"barrier for holes": {"bar": "missed, with an error in a change of 0.63 eV, where 0.5 was allowed and predicting no change gives 1.03", "least_change_taken_as_resolved": "0.65 eV"}}, "failed": {"barrier for electrons": "an error in a change of 1.63 eV, against a bar of 0.50 and 1.60 for predicting no change"}}, "known_limit": "Against 12 measured cases on GaN and SiC, ten of this method's conduction edges were within about 0.8 eV, as often high as low. MgO's was about 3 eV too low, and that of an oxide of Al and Ti 1.5 eV too high. So a change in the barrier for electrons between insulators was no better than predicting none.", "caveats": ["By our own rule, a cell is partly crystallised if its cations' strongest Bragg peak is over half a perfect crystal's. Glassy ones have 0.15 to 0.4 of it, and some lie between.", "The hybrid's gaps of these glasses can miss those of real films by about 2 eV either way. Silica's is 9.9 eV against a measured 8.9 (Afanas'ev and Stesmans, 2000), and MgO's barriers on GaN are 2.3 eV for holes and 0.1 for electrons, against a measured 1.2 and 2.8 (Supardan and colleagues, 2019)."], "quench_ps": 13.8, "partly_crystallised": false, "strongest_bragg_peak_of_the_cations": 0.215, "barriers_ev": {"electrons": 0.705, "holes": 1.401}, "r2scan_gap_at_one_k_point_ev": 2.271, "largest_force_left_ev_angstrom": 0.305, "structure_from_learned_potential": {"lattice_angstrom": [[9.567, 5.524, 0.0], [-9.567, 5.524, 0.0], [0.0, 0.0, 49.065]], "sites_fractional": [["Ga", 0.9952, 0.5025, 0.5733], ["Ga", 0.1624, 0.8351, 0.5722], ["Ga", 0.9958, 0.0034, 0.5738], ["Ga", 0.1661, 0.3346, 0.5659], ["Ga", 0.3347, 0.6731, 0.5732], ["Ga", 0.3342, 0.1708, 0.5723], ["Ga", 0.509, 0.508, 0.5761], ["Ga", 0.6662, 0.8399, 0.571], ["Ga", 0.4968, 0.0007, 0.5703], ["Ga", 0.6632, 0.3333, 0.5719], ["Ga", 0.8314, 0.6683, 0.5711], ["Ga", 0.8269, 0.1672, 0.572], ["N", 0.165, 0.6665, 0.5599], ["N", 0.3276, 0.0009, 0.5586], ["N", 0.1663, 0.1678, 0.5589], ["N", 0.337, 0.5032, 0.5613], ["N", 0.4971, 0.8349, 0.5578], ["N", 0.4992, 0.3407, 0.5595], ["N", 0.6653, 0.6711, 0.5591], ["N", 0.8326, 0.0053, 0.5582], ["N", 0.663, 0.1675, 0.5577], ["N", 0.8304, 0.4998, 0.5583], ["N", 0.9972, 0.8381, 0.559], ["N", 0.9989, 0.3365, 0.5596], ["Ga", 0.1665, 0.6666, 0.5197], ["Ga", 0.3323, 0.9998, 0.519], ["Ga", 0.1665, 0.1646, 0.5187], ["Ga", 0.3366, 0.5025, 0.5194], ["Ga", 0.4999, 0.8338, 0.5187], ["Ga", 0.5003, 0.335, 0.5197], ["Ga", 0.6663, 0.6669, 0.5193], ["Ga", 0.8334, 0.0006, 0.5191], ["Ga", 0.6661, 0.1668, 0.5186], ["Ga", 0.8327, 0.4997, 0.519], ["Ga", 0.9996, 0.8342, 0.5193], ["Ga", 0.998, 0.3337, 0.5187], ["N", 0.0, 0.5, 0.5059], ["N", 0.1667, 0.8333, 0.5059], ["N", 0.0, 0.0, 0.5059], ["N", 0.1667, 0.3333, 0.5059], ["N", 0.3333, 0.6667, 0.5059], ["N", 0.3333, 0.1667, 0.5059], ["N", 0.5, 0.5, 0.5059], ["N", 0.6667, 0.8333, 0.5059], ["N", 0.5, 0.0, 0.5059], ["N", 0.6667, 0.3333, 0.5059], ["N", 0.8333, 0.6667, 0.5059], ["N", 0.8333, 0.1667, 0.5059], ["Ga", 0.0, 0.5, 0.466], ["Ga", 0.1667, 0.8333, 0.466], ["Ga", 0.0, 0.0, 0.466], ["Ga", 0.1667, 0.3333, 0.466], ["Ga", 0.3333, 0.6667, 0.466], ["Ga", 0.3333, 0.1667, 0.466], ["Ga", 0.5, 0.5, 0.466], ["Ga", 0.6667, 0.8333, 0.466], ["Ga", 0.5, 0.0, 0.466], ["Ga", 0.6667, 0.3333, 0.466], ["Ga", 0.8333, 0.6667, 0.466], ["Ga", 0.8333, 0.1667, 0.466], ["N", 0.1667, 0.6667, 0.4529], ["N", 0.3333, 1.0, 0.4529], ["N", 0.1667, 0.1667, 0.4529], ["N", 0.3333, 0.5, 0.4529], ["N", 0.5, 0.8333, 0.4529], ["N", 0.5, 0.3333, 0.4529], ["N", 0.6667, 0.6667, 0.4529], ["N", 0.8333, 1.0, 0.4529], ["N", 0.6667, 0.1667, 0.4529], ["N", 0.8333, 0.5, 0.4529], ["N", 0.0, 0.8333, 0.4529], ["N", 1.0, 0.3333, 0.4529], ["Ga", 0.1667, 0.6667, 0.413], ["Ga", 0.3333, 1.0, 0.413], ["Ga", 0.1667, 0.1667, 0.413], ["Ga", 0.3333, 0.5, 0.413], ["Ga", 0.5, 0.8333, 0.413], ["Ga", 0.5, 0.3333, 0.413], ["Ga", 0.6667, 0.6667, 0.413], ["Ga", 0.8333, 1.0, 0.413], ["Ga", 0.6667, 0.1667, 0.413], ["Ga", 0.8333, 0.5, 0.413], ["Ga", 0.0, 0.8333, 0.413], ["Ga", 1.0, 0.3333, 0.413], ["N", 0.0, 0.5, 0.4], ["N", 0.1667, 0.8333, 0.4], ["N", 0.0, 0.0, 0.4], ["N", 0.1667, 0.3333, 0.4], ["N", 0.3333, 0.6667, 0.4], ["N", 0.3333, 0.1667, 0.4], ["N", 0.5, 0.5, 0.4], ["N", 0.6667, 0.8333, 0.4], ["N", 0.5, 0.0, 0.4], ["N", 0.6667, 0.3333, 0.4], ["N", 0.8333, 0.6667, 0.4], ["N", 0.8333, 0.1667, 0.4], ["Ga", 0.0, 0.5, 0.3601], ["Ga", 0.1667, 0.8333, 0.3601], ["Ga", 0.0, 0.0, 0.3601], ["Ga", 0.1667, 0.3333, 0.3601], ["Ga", 0.3333, 0.6667, 0.3601], ["Ga", 0.3333, 0.1667, 0.3601], ["Ga", 0.5, 0.5, 0.3601], ["Ga", 0.6667, 0.8333, 0.3601], ["Ga", 0.5, 0.0, 0.3601], ["Ga", 0.6667, 0.3333, 0.3601], ["Ga", 0.8333, 0.6667, 0.3601], ["Ga", 0.8333, 0.1667, 0.3601], ["N", 0.1667, 0.6667, 0.3471], ["N", 0.3333, 1.0, 0.3471], ["N", 0.1667, 0.1667, 0.3471], ["N", 0.3333, 0.5, 0.3471], ["N", 0.5, 0.8333, 0.3471], ["N", 0.5, 0.3333, 0.3471], ["N", 0.6667, 0.6667, 0.3471], ["N", 0.8333, 1.0, 0.3471], ["N", 0.6667, 0.1667, 0.3471], ["N", 0.8333, 0.5, 0.3471], ["N", 0.0, 0.8333, 0.3471], ["N", 1.0, 0.3333, 0.3471], ["H", 0.3333, 1.0, 0.3263], ["H", 0.1667, 0.1667, 0.3263], ["H", 0.3333, 0.5, 0.3263], ["H", 0.5, 0.8333, 0.3263], ["H", 0.6667, 0.6667, 0.3263], ["H", 0.6667, 0.1667, 0.3263], ["H", 0.8333, 0.5, 0.3263], ["H", 0.0, 0.8333, 0.3263], ["H", 1.0, 0.3333, 0.3263], ["Ga", 0.0026, 0.501, 0.9985], ["Ga", 0.166, 0.8432, 0.9987], ["Ga", 0.9993, 0.0029, 0.0001], ["Ga", 0.166, 0.3335, 0.0004], ["Ga", 0.3336, 0.6672, 0.9989], ["Ga", 0.3429, 0.188, 0.0013], ["Ga", 0.4903, 0.4826, 0.0018], ["Ga", 0.6689, 0.8283, 0.9962], ["Ga", 0.4974, 0.0078, 0.9981], ["Ga", 0.674, 0.338, 0.0005], ["Ga", 0.8336, 0.6652, 0.0015], ["Ga", 0.8307, 0.1652, 0.001], ["N", 0.1682, 0.6737, 0.011], ["N", 0.3327, 0.0091, 0.0125], ["N", 0.1668, 0.1685, 0.0132], ["N", 0.3317, 0.5009, 0.0134], ["N", 0.5018, 0.8378, 0.0096], ["N", 0.5132, 0.3338, 0.0167], ["N", 0.6599, 0.6576, 0.0122], ["N", 0.83, 0.9971, 0.0129], ["N", 0.6657, 0.167, 0.0125], ["N", 0.8397, 0.5013, 0.0139], ["N", 0.9991, 0.8374, 0.0131], ["N", 0.9988, 0.3339, 0.0131], ["Ga", 0.1665, 0.6675, 0.0519], ["Ga", 0.3335, 0.0013, 0.0524], ["Ga", 0.1665, 0.1667, 0.053], ["Ga", 0.333, 0.5002, 0.053], ["Ga", 0.5011, 0.8344, 0.0513], ["Ga", 0.5019, 0.3333, 0.0548], ["Ga", 0.6656, 0.6657, 0.0523], ["Ga", 0.8325, 0.999, 0.0525], ["Ga", 0.666, 0.1668, 0.0526], ["Ga", 0.8341, 0.4996, 0.0531], ["Ga", 0.0006, 0.8343, 0.0528], ["Ga", 0.9997, 0.3338, 0.0528], ["N", 0.0, 0.5, 0.066], ["N", 0.1667, 0.8333, 0.066], ["N", 0.0, 0.0, 0.066], ["N", 0.1667, 0.3333, 0.066], ["N", 0.3333, 0.6667, 0.066], ["N", 0.3333, 0.1667, 0.066], ["N", 0.5, 0.5, 0.066], ["N", 0.6667, 0.8333, 0.066], ["N", 0.5, 0.0, 0.066], ["N", 0.6667, 0.3333, 0.066], ["N", 0.8333, 0.6667, 0.066], ["N", 0.8333, 0.1667, 0.066], ["Ga", 0.0, 0.5, 0.1059], ["Ga", 0.1667, 0.8333, 0.1059], ["Ga", 0.0, 0.0, 0.1059], ["Ga", 0.1667, 0.3333, 0.1059], ["Ga", 0.3333, 0.6667, 0.1059], ["Ga", 0.3333, 0.1667, 0.1059], ["Ga", 0.5, 0.5, 0.1059], ["Ga", 0.6667, 0.8333, 0.1059], ["Ga", 0.5, 0.0, 0.1059], ["Ga", 0.6667, 0.3333, 0.1059], ["Ga", 0.8333, 0.6667, 0.1059], ["Ga", 0.8333, 0.1667, 0.1059], ["N", 0.1667, 0.6667, 0.1189], ["N", 0.3333, 1.0, 0.1189], ["N", 0.1667, 0.1667, 0.1189], ["N", 0.3333, 0.5, 0.1189], ["N", 0.5, 0.8333, 0.1189], ["N", 0.5, 0.3333, 0.1189], ["N", 0.6667, 0.6667, 0.1189], ["N", 0.8333, 1.0, 0.1189], ["N", 0.6667, 0.1667, 0.1189], ["N", 0.8333, 0.5, 0.1189], ["N", 0.0, 0.8333, 0.1189], ["N", 1.0, 0.3333, 0.1189], ["Ga", 0.1667, 0.6667, 0.1588], ["Ga", 0.3333, 1.0, 0.1588], ["Ga", 0.1667, 0.1667, 0.1588], ["Ga", 0.3333, 0.5, 0.1588], ["Ga", 0.5, 0.8333, 0.1588], ["Ga", 0.5, 0.3333, 0.1588], ["Ga", 0.6667, 0.6667, 0.1588], ["Ga", 0.8333, 1.0, 0.1588], ["Ga", 0.6667, 0.1667, 0.1588], ["Ga", 0.8333, 0.5, 0.1588], ["Ga", 0.0, 0.8333, 0.1588], ["Ga", 1.0, 0.3333, 0.1588], ["N", 0.0, 0.5, 0.1718], ["N", 0.1667, 0.8333, 0.1718], ["N", 0.0, 0.0, 0.1718], ["N", 0.1667, 0.3333, 0.1718], ["N", 0.3333, 0.6667, 0.1718], ["N", 0.3333, 0.1667, 0.1718], ["N", 0.5, 0.5, 0.1718], ["N", 0.6667, 0.8333, 0.1718], ["N", 0.5, 0.0, 0.1718], ["N", 0.6667, 0.3333, 0.1718], ["N", 0.8333, 0.6667, 0.1718], ["N", 0.8333, 0.1667, 0.1718], ["Ga", 0.0, 0.5, 0.2117], ["Ga", 0.1667, 0.8333, 0.2117], ["Ga", 0.0, 0.0, 0.2117], ["Ga", 0.1667, 0.3333, 0.2117], ["Ga", 0.3333, 0.6667, 0.2117], ["Ga", 0.3333, 0.1667, 0.2117], ["Ga", 0.5, 0.5, 0.2117], ["Ga", 0.6667, 0.8333, 0.2117], ["Ga", 0.5, 0.0, 0.2117], ["Ga", 0.6667, 0.3333, 0.2117], ["Ga", 0.8333, 0.6667, 0.2117], ["Ga", 0.8333, 0.1667, 0.2117], ["N", 0.1667, 0.6667, 0.2248], ["N", 0.3333, 1.0, 0.2248], ["N", 0.1667, 0.1667, 0.2248], ["N", 0.3333, 0.5, 0.2248], ["N", 0.5, 0.8333, 0.2248], ["N", 0.5, 0.3333, 0.2248], ["N", 0.6667, 0.6667, 0.2248], ["N", 0.8333, 1.0, 0.2248], ["N", 0.6667, 0.1667, 0.2248], ["N", 0.8333, 0.5, 0.2248], ["N", 0.0, 0.8333, 0.2248], ["N", 1.0, 0.3333, 0.2248], ["H", 0.3333, 1.0, 0.2456], ["H", 0.1667, 0.1667, 0.2456], ["H", 0.3333, 0.5, 0.2456], ["H", 0.5, 0.8333, 0.2456], ["H", 0.6667, 0.6667, 0.2456], ["H", 0.6667, 0.1667, 0.2456], ["H", 0.8333, 0.5, 0.2456], ["H", 0.0, 0.8333, 0.2456], ["H", 1.0, 0.3333, 0.2456], ["O", 0.6839, 0.668, 0.8401], ["O", 0.5453, 0.1246, 0.8516], ["Nb", 0.6463, 0.7904, 0.8205], ["Nb", 0.7002, 0.6018, 0.641], ["O", 0.3702, 0.0435, 0.6598], ["Nb", 0.996, 0.4184, 0.8857], ["O", 0.1546, 0.5579, 0.907], ["O", 0.5608, 0.5023, 0.6723], ["O", 0.4677, 0.4932, 0.8086], ["O", 0.5741, 0.9613, 0.7417], ["O", 0.5383, 0.173, 0.9096], ["Nb", 0.4675, 0.1324, 0.6291], ["O", 0.2927, 0.8648, 0.9108], ["O", 0.917, 0.7511, 0.6536], ["O", 0.1364, 0.6546, 0.6561], ["O", 0.4139, 0.4635, 0.8661], ["O", 0.3502, 0.18, 0.6095], ["O", 0.8067, 0.4952, 0.6496], ["O", 0.4705, 0.0499, 0.9619], ["Nb", 0.7083, 0.3617, 0.7752], ["O", 0.3585, 0.9642, 0.8094], ["O", 0.0001, 0.0271, 0.9621], ["O", 0.817, 0.1516, 0.9628], ["O", 0.9621, 0.2311, 0.8097], ["O", 0.0285, 0.4923, 0.7026], ["La", 0.8461, 0.0329, 0.6394], ["O", 0.7029, 0.8031, 0.9613], ["Nb", 0.5204, 0.7829, 0.7537], ["Nb", 0.4224, 0.437, 0.7683], ["Nb", 0.9521, 0.1461, 0.9422], ["O", 0.8284, 0.377, 0.9077], ["O", 0.0789, 0.3473, 0.8604], ["O", 0.3785, 0.583, 0.7637], ["Nb", 0.8087, 0.3261, 0.635], ["O", 0.3925, 0.8211, 0.7754], ["O", 0.7563, 0.9679, 0.833], ["O", 0.6184, 0.4652, 0.7696], ["Nb", 0.2079, 0.4787, 0.9373], ["Nb", 0.8741, 0.3203, 0.7175], ["O", 0.1833, 0.8999, 0.9617], ["O", 0.8777, 0.0224, 0.9144], ["O", 0.2534, 0.7868, 0.8562], ["Nb", 0.312, 0.7793, 0.8222], ["O", 0.3317, 0.4408, 0.9202], ["Nb", 0.0016, 0.6735, 0.6338], ["La", 0.0978, 0.4161, 0.7811], ["O", 0.5609, 0.919, 0.6545], ["O", 0.4704, 0.7533, 0.8295], ["Nb", 0.8512, 0.5124, 0.9413], ["O", 0.6512, 0.7982, 0.7814], ["Nb", 0.4517, 0.0229, 0.7672], ["O", 0.9919, 0.6723, 0.9185], ["O", 0.8152, 0.1881, 0.6087], ["O", 0.6604, 0.864, 0.6078], ["Nb", 0.4557, 0.171, 0.8213], ["Nb", 0.5131, 0.7605, 0.6356], ["Nb", 0.9199, 0.162, 0.8433], ["O", 0.3947, 0.0448, 0.7349], ["Nb", 0.2104, 0.6038, 0.6862], ["O", 0.886, 0.4533, 0.7853], ["La", 0.5105, 0.0238, 0.6929], ["O", 0.634, 0.1592, 0.7812], ["O", 0.6231, 0.3944, 0.8711], ["O", 0.0741, 0.879, 0.8823], ["O", 0.0484, 0.299, 0.9144], ["O", 0.6424, 0.304, 0.6086], ["O", 0.0033, 0.5673, 0.868], ["O", 0.9627, 0.4949, 0.6106], ["O", 0.882, 0.6641, 0.9657], ["O", 0.4123, 0.1723, 0.7833], ["O", 0.7178, 0.5531, 0.9228], ["La", 0.5019, 0.3694, 0.9324], ["O", 0.6873, 0.7584, 0.6515], ["O", 0.6901, 0.3752, 0.9627], ["O", 0.3093, 0.6209, 0.962], ["O", 0.4487, 0.4317, 0.7284], ["O", 0.3086, 0.7591, 0.7053], ["O", 0.9155, 0.284, 0.6563], ["O", 0.6148, 0.3504, 0.8171], ["O", 0.0303, 0.0945, 0.8542], ["O", 0.2884, 0.1385, 0.9228], ["O", 0.9856, 0.0363, 0.6093], ["O", 0.4711, 0.9987, 0.6073], ["O", 0.3672, 0.6917, 0.61], ["Nb", 0.3253, 0.001, 0.9368], ["Nb", 0.4563, 0.5395, 0.6981], ["O", 0.7611, 0.1553, 0.7009], ["O", 0.1269, 0.3201, 0.9629], ["O", 0.5533, 0.5472, 0.6141], ["O", 0.1229, 0.8036, 0.6088], ["Nb", 0.5354, 0.466, 0.842], ["La", 0.8517, 0.8071, 0.9313], ["La", 0.2128, 0.2475, 0.8815], ["O", 0.9948, 0.4861, 0.9601], ["O", 0.3997, 0.6363, 0.6658], ["O", 0.7425, 0.3516, 0.7364], ["O", 0.1739, 0.6238, 0.8078], ["Nb", 0.6512, 0.2483, 0.8806], ["O", 0.2606, 0.4626, 0.6996], ["O", 0.3942, 0.3398, 0.9737], ["O", 0.8193, 0.2314, 0.8676], ["Nb", 0.1214, 0.7534, 0.8892], ["O", 0.2459, 0.3087, 0.7749], ["O", 0.8253, 0.6506, 0.6082], ["O", 0.6368, 0.2068, 0.6545], ["O", 0.9664, 0.2902, 0.7444], ["O", 0.5463, 0.712, 0.7195], ["O", 0.3619, 0.2376, 0.8413]]}, "structure_after_r2scan": {"lattice_angstrom": [[9.567, 5.524, 0.0], [-9.567, 5.524, 0.0], [0.0, 0.0, 49.065]], "sites_fractional": [["Ga", 0.9968, 0.5012, 0.573], ["Ga", 0.163, 0.8335, 0.5723], ["Ga", 0.9953, 0.0012, 0.5749], ["Ga", 0.1676, 0.3339, 0.5662], ["Ga", 0.3341, 0.6706, 0.5722], ["Ga", 0.3358, 0.1699, 0.573], ["Ga", 0.5099, 0.5091, 0.5762], ["Ga", 0.667, 0.8382, 0.5712], ["Ga", 0.4973, 0.9995, 0.5706], ["Ga", 0.665, 0.3331, 0.5728], ["Ga", 0.8326, 0.6666, 0.5712], ["Ga", 0.8299, 0.1669, 0.5729], ["N", 0.165, 0.6656, 0.5595], ["N", 0.3289, 0.0002, 0.5589], ["N", 0.1667, 0.1659, 0.5597], ["N", 0.3381, 0.502, 0.5606], ["N", 0.4981, 0.8342, 0.558], ["N", 0.5011, 0.3404, 0.5602], ["N", 0.6671, 0.6704, 0.559], ["N", 0.8334, 0.0049, 0.5587], ["N", 0.6653, 0.1673, 0.5586], ["N", 0.8316, 0.4982, 0.5585], ["N", 0.998, 0.8369, 0.5594], ["N", 0.9998, 0.3351, 0.5596], ["Ga", 0.1663, 0.6666, 0.5195], ["Ga", 0.3324, 0.9997, 0.5192], ["Ga", 0.1664, 0.1641, 0.5191], ["Ga", 0.3366, 0.5021, 0.5192], ["Ga", 0.5003, 0.8339, 0.5187], ["Ga", 0.5007, 0.3351, 0.52], ["Ga", 0.6666, 0.6669, 0.5194], ["Ga", 0.8336, 0.0007, 0.5194], ["Ga", 0.6666, 0.167, 0.5191], ["Ga", 0.8327, 0.4994, 0.5191], ["Ga", 0.9996, 0.8342, 0.5196], ["Ga", 0.9981, 0.3335, 0.5188], ["N", 0.0, 0.5, 0.5059], ["N", 0.1667, 0.8333, 0.5059], ["N", 0.0, 0.0, 0.5059], ["N", 0.1667, 0.3333, 0.5059], ["N", 0.3333, 0.6667, 0.5059], ["N", 0.3333, 0.1667, 0.5059], ["N", 0.5, 0.5, 0.5059], ["N", 0.6667, 0.8333, 0.5059], ["N", 0.5, 0.0, 0.5059], ["N", 0.6667, 0.3333, 0.5059], ["N", 0.8333, 0.6667, 0.5059], ["N", 0.8333, 0.1667, 0.5059], ["Ga", 0.0, 0.5, 0.466], ["Ga", 0.1667, 0.8333, 0.466], ["Ga", 0.0, 0.0, 0.466], ["Ga", 0.1667, 0.3333, 0.466], ["Ga", 0.3333, 0.6667, 0.466], ["Ga", 0.3333, 0.1667, 0.466], ["Ga", 0.5, 0.5, 0.466], ["Ga", 0.6667, 0.8333, 0.466], ["Ga", 0.5, 0.0, 0.466], ["Ga", 0.6667, 0.3333, 0.466], ["Ga", 0.8333, 0.6667, 0.466], ["Ga", 0.8333, 0.1667, 0.466], ["N", 0.1667, 0.6667, 0.4529], ["N", 0.3333, 1.0, 0.4529], ["N", 0.1667, 0.1667, 0.4529], ["N", 0.3333, 0.5, 0.4529], ["N", 0.5, 0.8333, 0.4529], ["N", 0.5, 0.3333, 0.4529], ["N", 0.6667, 0.6667, 0.4529], ["N", 0.8333, 1.0, 0.4529], ["N", 0.6667, 0.1667, 0.4529], ["N", 0.8333, 0.5, 0.4529], ["N", 0.0, 0.8333, 0.4529], ["N", 1.0, 0.3333, 0.4529], ["Ga", 0.1667, 0.6667, 0.413], ["Ga", 0.3333, 1.0, 0.413], ["Ga", 0.1667, 0.1667, 0.413], ["Ga", 0.3333, 0.5, 0.413], ["Ga", 0.5, 0.8333, 0.413], ["Ga", 0.5, 0.3333, 0.413], ["Ga", 0.6667, 0.6667, 0.413], ["Ga", 0.8333, 1.0, 0.413], ["Ga", 0.6667, 0.1667, 0.413], ["Ga", 0.8333, 0.5, 0.413], ["Ga", 0.0, 0.8333, 0.413], ["Ga", 1.0, 0.3333, 0.413], ["N", 0.0, 0.5, 0.4], ["N", 0.1667, 0.8333, 0.4], ["N", 0.0, 0.0, 0.4], ["N", 0.1667, 0.3333, 0.4], ["N", 0.3333, 0.6667, 0.4], ["N", 0.3333, 0.1667, 0.4], ["N", 0.5, 0.5, 0.4], ["N", 0.6667, 0.8333, 0.4], ["N", 0.5, 0.0, 0.4], ["N", 0.6667, 0.3333, 0.4], ["N", 0.8333, 0.6667, 0.4], ["N", 0.8333, 0.1667, 0.4], ["Ga", 0.0, 0.5, 0.3601], ["Ga", 0.1667, 0.8333, 0.3601], ["Ga", 0.0, 0.0, 0.3601], ["Ga", 0.1667, 0.3333, 0.3601], ["Ga", 0.3333, 0.6667, 0.3601], ["Ga", 0.3333, 0.1667, 0.3601], ["Ga", 0.5, 0.5, 0.3601], ["Ga", 0.6667, 0.8333, 0.3601], ["Ga", 0.5, 0.0, 0.3601], ["Ga", 0.6667, 0.3333, 0.3601], ["Ga", 0.8333, 0.6667, 0.3601], ["Ga", 0.8333, 0.1667, 0.3601], ["N", 0.1667, 0.6667, 0.3471], ["N", 0.3333, 1.0, 0.3471], ["N", 0.1667, 0.1667, 0.3471], ["N", 0.3333, 0.5, 0.3471], ["N", 0.5, 0.8333, 0.3471], ["N", 0.5, 0.3333, 0.3471], ["N", 0.6667, 0.6667, 0.3471], ["N", 0.8333, 1.0, 0.3471], ["N", 0.6667, 0.1667, 0.3471], ["N", 0.8333, 0.5, 0.3471], ["N", 0.0, 0.8333, 0.3471], ["N", 1.0, 0.3333, 0.3471], ["H", 0.3333, 1.0, 0.3263], ["H", 0.1667, 0.1667, 0.3263], ["H", 0.3333, 0.5, 0.3263], ["H", 0.5, 0.8333, 0.3263], ["H", 0.6667, 0.6667, 0.3263], ["H", 0.6667, 0.1667, 0.3263], ["H", 0.8333, 0.5, 0.3263], ["H", 0.0, 0.8333, 0.3263], ["H", 1.0, 0.3333, 0.3263], ["Ga", 0.0015, 0.4988, 0.9989], ["Ga", 0.167, 0.8404, 0.9983], ["Ga", 1.0, 0.0006, 0.0004], ["Ga", 0.1655, 0.3315, 0.0001], ["Ga", 0.3329, 0.6631, 0.9982], ["Ga", 0.343, 0.1862, 0.001], ["Ga", 0.4909, 0.4807, 0.0012], ["Ga", 0.6684, 0.8267, 0.9966], ["Ga", 0.4968, 0.0044, 0.9978], ["Ga", 0.6734, 0.3358, 0.0001], ["Ga", 0.8344, 0.6629, 0.001], ["Ga", 0.8307, 0.1629, 0.0008], ["N", 0.1688, 0.6711, 0.0109], ["N", 0.3327, 0.0077, 0.0121], ["N", 0.1673, 0.1674, 0.0131], ["N", 0.3319, 0.4982, 0.013], ["N", 0.5005, 0.8345, 0.0096], ["N", 0.513, 0.3324, 0.0166], ["N", 0.6609, 0.6561, 0.0119], ["N", 0.8306, 0.9953, 0.0129], ["N", 0.6654, 0.1647, 0.0123], ["N", 0.8386, 0.4991, 0.0139], ["N", 0.0001, 0.8346, 0.0128], ["N", 0.9988, 0.3318, 0.0131], ["Ga", 0.1667, 0.6673, 0.0518], ["Ga", 0.3334, 0.0013, 0.0522], ["Ga", 0.1667, 0.1667, 0.053], ["Ga", 0.3331, 0.5, 0.0528], ["Ga", 0.5005, 0.8338, 0.0512], ["Ga", 0.502, 0.3333, 0.0546], ["Ga", 0.6657, 0.6652, 0.0521], ["Ga", 0.8325, 0.9989, 0.0525], ["Ga", 0.6659, 0.1666, 0.0524], ["Ga", 0.8338, 0.4994, 0.053], ["Ga", 0.0005, 0.8338, 0.0527], ["Ga", 0.9997, 0.3335, 0.0527], ["N", 0.0, 0.5, 0.066], ["N", 0.1667, 0.8333, 0.066], ["N", 0.0, 0.0, 0.066], ["N", 0.1667, 0.3333, 0.066], ["N", 0.3333, 0.6667, 0.066], ["N", 0.3333, 0.1667, 0.066], ["N", 0.5, 0.5, 0.066], ["N", 0.6667, 0.8333, 0.066], ["N", 0.5, 0.0, 0.066], ["N", 0.6667, 0.3333, 0.066], ["N", 0.8333, 0.6667, 0.066], ["N", 0.8333, 0.1667, 0.066], ["Ga", 0.0, 0.5, 0.1059], ["Ga", 0.1667, 0.8333, 0.1059], ["Ga", 0.0, 0.0, 0.1059], ["Ga", 0.1667, 0.3333, 0.1059], ["Ga", 0.3333, 0.6667, 0.1059], ["Ga", 0.3333, 0.1667, 0.1059], ["Ga", 0.5, 0.5, 0.1059], ["Ga", 0.6667, 0.8333, 0.1059], ["Ga", 0.5, 0.0, 0.1059], ["Ga", 0.6667, 0.3333, 0.1059], ["Ga", 0.8333, 0.6667, 0.1059], ["Ga", 0.8333, 0.1667, 0.1059], ["N", 0.1667, 0.6667, 0.1189], ["N", 0.3333, 1.0, 0.1189], ["N", 0.1667, 0.1667, 0.1189], ["N", 0.3333, 0.5, 0.1189], ["N", 0.5, 0.8333, 0.1189], ["N", 0.5, 0.3333, 0.1189], ["N", 0.6667, 0.6667, 0.1189], ["N", 0.8333, 1.0, 0.1189], ["N", 0.6667, 0.1667, 0.1189], ["N", 0.8333, 0.5, 0.1189], ["N", 0.0, 0.8333, 0.1189], ["N", 1.0, 0.3333, 0.1189], ["Ga", 0.1667, 0.6667, 0.1588], ["Ga", 0.3333, 1.0, 0.1588], ["Ga", 0.1667, 0.1667, 0.1588], ["Ga", 0.3333, 0.5, 0.1588], ["Ga", 0.5, 0.8333, 0.1588], ["Ga", 0.5, 0.3333, 0.1588], ["Ga", 0.6667, 0.6667, 0.1588], ["Ga", 0.8333, 1.0, 0.1588], ["Ga", 0.6667, 0.1667, 0.1588], ["Ga", 0.8333, 0.5, 0.1588], ["Ga", 0.0, 0.8333, 0.1588], ["Ga", 1.0, 0.3333, 0.1588], ["N", 0.0, 0.5, 0.1718], ["N", 0.1667, 0.8333, 0.1718], ["N", 0.0, 0.0, 0.1718], ["N", 0.1667, 0.3333, 0.1718], ["N", 0.3333, 0.6667, 0.1718], ["N", 0.3333, 0.1667, 0.1718], ["N", 0.5, 0.5, 0.1718], ["N", 0.6667, 0.8333, 0.1718], ["N", 0.5, 0.0, 0.1718], ["N", 0.6667, 0.3333, 0.1718], ["N", 0.8333, 0.6667, 0.1718], ["N", 0.8333, 0.1667, 0.1718], ["Ga", 0.0, 0.5, 0.2117], ["Ga", 0.1667, 0.8333, 0.2117], ["Ga", 0.0, 0.0, 0.2117], ["Ga", 0.1667, 0.3333, 0.2117], ["Ga", 0.3333, 0.6667, 0.2117], ["Ga", 0.3333, 0.1667, 0.2117], ["Ga", 0.5, 0.5, 0.2117], ["Ga", 0.6667, 0.8333, 0.2117], ["Ga", 0.5, 0.0, 0.2117], ["Ga", 0.6667, 0.3333, 0.2117], ["Ga", 0.8333, 0.6667, 0.2117], ["Ga", 0.8333, 0.1667, 0.2117], ["N", 0.1667, 0.6667, 0.2248], ["N", 0.3333, 1.0, 0.2248], ["N", 0.1667, 0.1667, 0.2248], ["N", 0.3333, 0.5, 0.2248], ["N", 0.5, 0.8333, 0.2248], ["N", 0.5, 0.3333, 0.2248], ["N", 0.6667, 0.6667, 0.2248], ["N", 0.8333, 1.0, 0.2248], ["N", 0.6667, 0.1667, 0.2248], ["N", 0.8333, 0.5, 0.2248], ["N", 0.0, 0.8333, 0.2248], ["N", 1.0, 0.3333, 0.2248], ["H", 0.3333, 1.0, 0.2456], ["H", 0.1667, 0.1667, 0.2456], ["H", 0.3333, 0.5, 0.2456], ["H", 0.5, 0.8333, 0.2456], ["H", 0.6667, 0.6667, 0.2456], ["H", 0.6667, 0.1667, 0.2456], ["H", 0.8333, 0.5, 0.2456], ["H", 0.0, 0.8333, 0.2456], ["H", 1.0, 0.3333, 0.2456], ["O", 0.6772, 0.6396, 0.837], ["O", 0.5365, 0.0919, 0.8526], ["Nb", 0.651, 0.7734, 0.8185], ["Nb", 0.7087, 0.596, 0.6409], ["O", 0.3827, 0.0452, 0.6608], ["Nb", 0.9899, 0.3961, 0.8856], ["O", 0.1513, 0.5437, 0.9063], ["O", 0.5652, 0.4784, 0.6694], ["O", 0.4627, 0.4466, 0.805], ["O", 0.5775, 0.9287, 0.7391], ["O", 0.5326, 0.1426, 0.91], ["Nb", 0.4753, 0.1317, 0.6297], ["O", 0.2887, 0.8432, 0.9096], ["O", 0.9199, 0.7403, 0.6536], ["O", 0.1385, 0.6432, 0.6567], ["O", 0.4019, 0.4219, 0.8619], ["O", 0.356, 0.1768, 0.6101], ["O", 0.8148, 0.4888, 0.6499], ["O", 0.4689, 0.0356, 0.9613], ["Nb", 0.7154, 0.3162, 0.7605], ["O", 0.3642, 0.9251, 0.8083], ["O", 0.0012, 0.0192, 0.9624], ["O", 0.821, 0.1477, 0.9628], ["O", 0.971, 0.2247, 0.8069], ["O", 0.0425, 0.4782, 0.7048], ["La", 0.83, 0.0061, 0.6414], ["O", 0.6989, 0.8025, 0.9613], ["Nb", 0.5205, 0.7513, 0.7511], ["Nb", 0.4207, 0.3947, 0.7648], ["Nb", 0.9552, 0.1389, 0.9425], ["O", 0.823, 0.3585, 0.9079], ["O", 0.0735, 0.3259, 0.8598], ["O", 0.3837, 0.5454, 0.7611], ["Nb", 0.8163, 0.3231, 0.6356], ["O", 0.392, 0.7851, 0.7727], ["O", 0.7555, 0.9521, 0.8308], ["O", 0.6126, 0.4052, 0.7647], ["Nb", 0.2153, 0.4699, 0.9357], ["Nb", 0.8832, 0.2694, 0.7047], ["O", 0.1844, 0.8837, 0.9608], ["O", 0.882, 0.0164, 0.9143], ["O", 0.2417, 0.7439, 0.8531], ["Nb", 0.3043, 0.7347, 0.8197], ["O", 0.3402, 0.4346, 0.9189], ["Nb", 0.0101, 0.6659, 0.6341], ["La", 0.0975, 0.3812, 0.7715], ["O", 0.5456, 0.8822, 0.6538], ["O", 0.4707, 0.7222, 0.8273], ["Nb", 0.8508, 0.5052, 0.9404], ["O", 0.6503, 0.7716, 0.7796], ["Nb", 0.4489, 0.9894, 0.7664], ["O", 0.9869, 0.6589, 0.9167], ["O", 0.8284, 0.1898, 0.6105], ["O", 0.6587, 0.8516, 0.6081], ["Nb", 0.4421, 0.13, 0.8225], ["Nb", 0.5042, 0.7265, 0.6337], ["Nb", 0.9203, 0.1524, 0.8405], ["O", 0.3903, 0.0094, 0.7342], ["Nb", 0.2115, 0.5812, 0.6864], ["O", 0.8894, 0.4165, 0.7725], ["La", 0.5147, 0.9955, 0.6921], ["O", 0.6412, 0.1306, 0.7746], ["O", 0.6096, 0.3634, 0.8724], ["O", 0.0841, 0.8658, 0.8791], ["O", 0.052, 0.2901, 0.9143], ["O", 0.6505, 0.3081, 0.6101], ["O", 0.9948, 0.5434, 0.8679], ["O", 0.968, 0.4889, 0.6107], ["O", 0.8773, 0.6581, 0.9649], ["O", 0.4095, 0.1303, 0.7833], ["O", 0.7109, 0.5427, 0.9228], ["La", 0.5001, 0.3498, 0.9316], ["O", 0.6917, 0.7464, 0.6526], ["O", 0.6879, 0.3668, 0.9623], ["O", 0.3088, 0.6114, 0.9612], ["O", 0.45, 0.3968, 0.7248], ["O", 0.3225, 0.7351, 0.7055], ["O", 0.9289, 0.3052, 0.6624], ["O", 0.5955, 0.3123, 0.8201], ["O", 0.0209, 0.0741, 0.8514], ["O", 0.286, 0.1187, 0.9216], ["O", 0.9778, 0.0224, 0.6107], ["O", 0.4794, 0.9996, 0.6078], ["O", 0.3591, 0.6763, 0.6091], ["Nb", 0.3251, 0.982, 0.9355], ["Nb", 0.4568, 0.5103, 0.6956], ["O", 0.7739, 0.0891, 0.6919], ["O", 0.1287, 0.3152, 0.9625], ["O", 0.5506, 0.5565, 0.6142], ["O", 0.1271, 0.7971, 0.609], ["Nb", 0.5355, 0.4371, 0.8388], ["La", 0.8377, 0.7943, 0.9314], ["La", 0.2047, 0.2132, 0.8793], ["O", 0.9867, 0.4818, 0.961], ["O", 0.397, 0.6004, 0.6636], ["O", 0.7356, 0.2891, 0.7224], ["O", 0.173, 0.5808, 0.8031], ["Nb", 0.6443, 0.2212, 0.8809], ["O", 0.2613, 0.4383, 0.6991], ["O", 0.3969, 0.3368, 0.9729], ["O", 0.8165, 0.2144, 0.8664], ["Nb", 0.1206, 0.7336, 0.8874], ["O", 0.2415, 0.268, 0.7688], ["O", 0.825, 0.6388, 0.608], ["O", 0.6499, 0.1932, 0.6544], ["O", 0.9694, 0.243, 0.7333], ["O", 0.5495, 0.6778, 0.7172], ["O", 0.3289, 0.1746, 0.8408]]}, "definitions": "The barrier for holes is the channel's valence edge less the insulator's, and that for electrons is the insulator's conduction edge less the channel's. By our own rule, the glass's valence edge passes over one filled level for every 20 anions, which in oxides usually puts it 0.2 to 0.7 eV under the highest, and with nitrogen can put it further. Its conduction edge passes over up to as many empty levels that are spread over fewer than ten atoms.", "run_times": ["r²SCAN and HSE06 on the channel's crystal (4 atoms): 11 s on 16 vCPUs (Intel Xeon).", "melt, quench and vibrations of the glass with PET-MAD, 6 runs (99 atoms): 1,762 to 2,413 s each on 4 vCPUs (AMD EPYC).", "r²SCAN relaxation of the glass in the DFT code, 6 runs (99 atoms): 190 to 1,430 s each on 16 vCPUs (Intel Xeon).", "levels of the glass in the DFT code, once with HSE06 and twice with dielectric-dependent PBE0, 6 runs (99 atoms): 485 to 938 s each on 16 vCPUs (Intel Xeon).", "melt and quench of the insulator on the channel with PET-MAD, 10 runs (276 atoms): 1,165 to 1,788 s each on 16 vCPUs (AMD EPYC).", "r²SCAN relaxation of the stack in the DFT code, 10 runs (366 atoms): 422 to 1,496 s each on 16 vCPUs (Intel Xeon)."]}